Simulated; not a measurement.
{"material": "amorphous Ba₀.₅Ta₀.₅O₁.₂₇N₀.₃₂ on 4H-SiC", "family": "amorphous insulators on GaN and silicon carbide", "design": {"channel": "4H-SiC", "host": "Ba", "guest": "Ta", "share": 0.5, "nitrogen": 0.2}, "what": "band alignment of amorphous Ba₀.₅Ta₀.₅O₁.₂₇N₀.₃₂ on 4H-SiC(0001)", "method": "The line-up is the mean of 10 stacks in r²SCAN, and the insulator's edges are the median of 6 vibrating cells in dielectric-dependent PBE0. All were quenched with the learned potential PET-MAD. The channel's edges are HSE06's, with spin–orbit coupling. The code is our DFT code, but for the channel's lattice and spin–orbit shift and the permittivity, which are VASP's. The interfaces are abrupt, with no interlayer. A stack has a gap if r²SCAN gives it over 0.3 eV at its one k-point. The others are averaged in, and the barriers are unsound if they are the majority. The optical permittivity is from r²SCAN in VASP.", "check_against_measurements": {"summary": "Barriers for holes were compared with 18 photoemission values from three groups, mostly of simple oxides on GaN. A change of insulator within one group's values was 0.63 eV off, against 1.03 eV for predicting no change, but among the metal oxides alone it was hardly better than predicting no change. Barriers for electrons failed the same check (1.6 eV off, no better than no change), and oxynitrides, the interface's own dipole and the other properties are unchecked.", "properties": {"barrier for holes": {"bar": "missed, with an error in a change of 0.63 eV, where 0.5 was allowed and predicting no change gives 1.03", "least_change_taken_as_resolved": "0.65 eV"}}, "failed": {"barrier for electrons": "an error in a change of 1.63 eV, against a bar of 0.50 and 1.60 for predicting no change"}}, "known_limit": "Against 12 measured cases on GaN and SiC, ten of this method's conduction edges were within about 0.8 eV, as often high as low. MgO's was about 3 eV too low, and that of an oxide of Al and Ti 1.5 eV too high. So a change in the barrier for electrons between insulators was no better than predicting none.", "caveats": ["By our own rule, a cell is partly crystallised if its cations' strongest Bragg peak is over half a perfect crystal's. Glassy ones have 0.15 to 0.4 of it, and some lie between.", "The hybrid's gaps of these glasses can miss those of real films by about 2 eV either way. Silica's is 9.9 eV against a measured 8.9 (Afanas'ev and Stesmans, 2000), and MgO's barriers on GaN are 2.3 eV for holes and 0.1 for electrons, against a measured 1.2 and 2.8 (Supardan and colleagues, 2019)."], "percent_of_stacks_with_a_gap": 90.0, "channel_gap_ev": 3.137, "values": {"electron_barrier_ev": 0.521, "hole_barrier_ev": 1.412, "insulator_gap_ev": 5.071, "density_g_cm3": 6.151, "optical_permittivity": 3.596}, "standard_errors_of_sampling": {"electron_barrier_ev": 0.221, "hole_barrier_ev": 0.231, "insulator_gap_ev": 0.086, "density_g_cm3": 0.063, "optical_permittivity": 0.042}, "partly_crystallised_but_counted_with_the_rest": {"stacks": "0 of 10", "cells_of_the_glass": "0 of 6"}, "definitions": "The barrier for holes is the channel's valence edge less the insulator's, and that for electrons is the insulator's conduction edge less the channel's. By our own rule, the glass's valence edge passes over one filled level for every 20 anions, which in oxides usually puts it 0.2 to 0.7 eV under the highest, and with nitrogen can put it further. Its conduction edge passes over up to as many empty levels that are spread over fewer than ten atoms.", "run_times": ["r²SCAN and HSE06 on the channel's crystal in our DFT code (8 atoms): 8 s on 16 vCPUs (Intel Xeon).", "melt, quench and vibrations of the glass with PET-MAD, 6 runs (93 atoms): 773 to 3,819 s each on 4 vCPUs (AMD EPYC, Intel Xeon).", "r²SCAN relaxation of the glass in our DFT code, 6 runs (93 atoms): 289 to 1,192 s each on 16 vCPUs (Intel Xeon).", "levels of the glass in our DFT code, once with HSE06 and twice with dielectric-dependent PBE0, 6 runs (93 atoms): 392 to 737 s each on 16 vCPUs (Intel Xeon).", "melt and quench of the insulator on the channel with PET-MAD, 10 runs (267 atoms): 1,171 to 1,638 s each on 16 vCPUs (AMD EPYC).", "r²SCAN relaxation of the stack in our DFT code, 10 runs (363 atoms): 217 to 881 s each on 16 vCPUs (Intel Xeon)."]}